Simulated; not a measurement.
{"formula": "MnGa2Se2S2", "space_group": "C2", "property": "magnetic ground state among collinear orders", "method": {"name": "r²SCAN", "program": "dft", "known_error": "On insulators without a U in our tests, it told rightly whether a magnet has a net moment or is an antiferromagnet in 124 of 135, missed measured ordered moments by 0.4 μB on average, and gave an order to 9 of 22 that really have none. Its competing phases and elements may have used any of our builds. Put on one zero, their energies agreed within 0.13 meV per atom in nine of ten, but about one magnetic run in fifty ended in another state."}, "notes": ["The moments are spins alone, and a site's is that within a sphere whose radius is about 0.4 of its atom's shortest bond."], "caution": "Some of these results are doubtful; see the notes after them.", "values": {"magnetic_order": "antiferromagnetic", "kind_of_order_is_decided_in_this_method": true, "net_moment_μB_per_formula_unit": 0.0, "site_moments_μB": {"Mn": [4.21, -4.21]}, "list_of_orders": [{"order": "the ground state's order (spins opposed in none of the Mn–Mn pairs at 5.53 Å, all at 5.65 Å and half at 6.56 Å)", "energy_meV_per_magnetic_atom": -7.6}, {"order": "spins opposed in all of the Mn–Mn pairs at 5.53 Å, none at 5.65 Å and half at 6.56 Å", "energy_meV_per_magnetic_atom": -7.4}, {"order": "spins opposed in all of the Mn–Mn pairs at 5.53 Å, all at 5.65 Å and none at 6.56 Å", "energy_meV_per_magnetic_atom": -3.6}, {"order": "spins opposed in none of the Mn–Mn pairs at 5.53 Å, none at 5.65 Å and all at 6.56 Å", "energy_meV_per_magnetic_atom": -3.1}, {"order": "parallel spins", "energy_meV_per_magnetic_atom": 0}]}, "structure": {"cell": {"a": 7.829, "b": 10.535, "c": 5.525, "beta": 133.8}, "sites": [["Mn", "2a", 0, 0, 0], ["Ga", "2a", 0, 0.5078, 0], ["Ga", "2b", 0, 0.2632, 0.5], ["Se", "4c", 0.232, 0.6437, 0.4867], ["S", "4c", 0.2311, 0.3793, 0.9875]], "relaxed_in": "r²SCAN", "starting_structure": "a calculated one from the Open Quantum Materials Database"}, "ground_state": {"method": "r²SCAN", "program": "dft", "energy_above_hull_meV_per_atom": 4}, "notes_on_the_results": {"notes": ["By their coarse meshes of k-points, the list's energies can be several meV off.", "Spins are parallel out to 5.53 Å, and opposed in all of the Mn–Mn pairs at 5.65 Å and in half at 6.56 Å. The spins form alternating (110) layers, 5.0 Å apart.", "This is the lowest state found from six collinear starts. The list's distances and energies, per Mn, are from rougher runs with fewer k-points, on the structure relaxed from parallel spins. With the full k-points, and relaxed only where that promised a gain, this state lies 7.4 meV per Mn below parallel spins. Relaxing this order promised next to no gain, so its structure is the one to which the parallel start relaxed. The list leaves out further states, from −3.1 up.", "Without a U, the gap in r²SCAN of a compound with moments on an open d shell can be several times too narrow."]}}